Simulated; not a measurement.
{"formula": "NiPS", "space_group": "Pbcn", "property": "one free layer's structure and bands, and the energy to peel it off the crystal", "method": {"name": "r²SCAN+rVV10, with HSE06 for the gap that is marked so", "program": "dft", "known_error": "In our tests its exfoliation energies lay within the wide scatter of measurements for three crystals and 35% under the one measurement for a fourth, the gaps of 11 monolayers were on average a fifth narrower than tunnelling spectra give on a substrate (which itself narrows them), and the ionisation energies of three dichalcogenides were within 0.15 eV of the usual values on a substrate, so that with the narrow gaps their affinities came out 0.4 to 0.6 eV too large, while wide-gap BN's ionisation energy was 1.5 eV too small. Those tests were all without HSE06."}, "notes": ["X lies along the layer's a, and Y along its b.", "The layer's values leave out spin–orbit coupling.", "The layer was relaxed with about 14 Å of vacuum between its images, keeping its symmetry, and wasn't tested for distortions or unstable vibrations. Its cell is converged to about 0.3% by its stress, with any steps made between relaxations in fixed cells.", "The space group and the ground state are the bulk crystal's, as are the sizes of the errors in the later notes, though their warnings about the method hold for the layer too."], "caution": "Some of these results are doubtful; see the notes after them.", "values": {"exfoliation_energy_meV_per_Å2": 33.1, "exfoliation_energy_meV_per_atom": 81, "layer_band_gap_eV": 1.16, "layer_gap_is_direct": null, "layer_least_direct_gap_eV": 1.19, "layer_least_direct_gap_at": "Γ", "layer_band_gap_hse06_eV": 2.37, "layer_ionisation_energy_eV": 5.72, "layer_electron_affinity_eV": 4.56, "layer_magnetic_order": "none", "layer_thickness_between_outermost_nuclei_Å": 3.93, "layer_strain_when_freed_percent": {"least": -0.6, "greatest": -0.2}, "layer_spacing_in_the_crystal_Å": 6.38, "shortest_contact_between_layers_Å": 3.08}, "structure": {"free_layer": {"layer_group_in_its_standard_setting": "p2/b11", "cell": {"a": 5.369, "b": 5.425, "gamma": 90.0}, "columns": ["element", "x", "y", "height_Å"], "atoms": [["Ni", 0.2468, 0.3513, -1.452], ["Ni", 0.7532, 0.8512, -1.452], ["Ni", 0.2468, 0.1487, 1.452], ["Ni", 0.7532, 0.6488, 1.452], ["P", 0.3777, 0.7226, -1.102], ["P", 0.6223, 0.2226, -1.102], ["P", 0.3777, 0.7774, 1.102], ["P", 0.6223, 0.2774, 1.102], ["S", 0.1249, 0.9806, -1.967], ["S", 0.875, 0.4806, -1.967], ["S", 0.1249, 0.5194, 1.967], ["S", 0.875, 0.0194, 1.967]], "relaxed_in": "r²SCAN+rVV10"}, "bulk_crystal": {"cell": {"a": 12.76, "b": 5.399, "c": 5.436}, "sites": [["Ni", "8d", 0.1179, 0.2499, 0.1482], ["P", "8d", 0.0859, 0.1214, 0.7786], ["S", "8d", 0.1528, 0.375, 0.5215]], "relaxed_in": "r²SCAN+rVV10", "starting_structure": "a guess, made by putting other elements into another crystal's structure, and relaxing or resizing it with learned potentials"}}, "ground_state": {"method": "r²SCAN+rVV10", "program": "dft", "energy_above_hull_meV_per_atom": 3, "magnetic_order": "none"}, "notes_on_the_results": {"notes": ["The layer's gap comes out indirect, with its valence top at X and its conduction bottom at Γ, but by under 0.1 eV, too little for the method to settle.", "In HSE06, by the DFT code, at the same positions and without spin–orbit coupling, the layer's gap is 2.37 eV, indirect by 0.22 eV. The crystal's gap in HSE06 is 1.97 eV.", "The shortest contact between the crystal's layers is Ni–S, which may be partly a chemical bond, unlike those in the van der Waals crystals of our tests.", "The remaining notes are on the crystal's structure and ground state.", "At its size, the gap in r²SCAN+rVV10 is typically 20 to 40% too narrow, by our tests, and can be under half the real one."]}, "run_times": {"this_property": ["r²SCAN+rVV10 single point, 6 runs (24 atoms, 108 k-points): 10 to 46 s each on 16 vCPUs, summing to 2.4 min.", "r²SCAN+rVV10 single point, 2 runs (12 atoms, cell with vacuum): 12 s (25 k-points) and 15 s (36 k-points) on 4 vCPUs (Intel Xeon).", "r²SCAN+rVV10 relaxation in a fixed cell, 4 runs (12 atoms, 36 k-points, cell with vacuum): from 10 s (5 steps) to 16 s (4 steps) on 16 vCPUs (Intel Xeon), summing to 54 s.", "r²SCAN+rVV10 single point with band energies, 2 runs (12 atoms, 25 k-points, cell with vacuum): 10 s (bands at 18 k-points) and 20 s (bands at 51 k-points) on 16 vCPUs (Intel Xeon).", "HSE06 single point with band energies, 2 runs: 34 s (12 atoms, 36 k-points, bands at 6 k-points) and 62 s (24 atoms, 75 k-points, bands at 4 k-points) on 32 vCPUs (Intel Xeon).", "Together these used 1.9 vCPU-hours."]}}